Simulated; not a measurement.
{"formula": "AuInGa3", "space_group": "P2_1/m", "property": "optical response and colour of a metal", "method": {"name": "r²SCAN", "program": "dft", "known_error": "In our tests on 21 metals, its reflectance near 633 nm missed the measured one by 4 percentage points in the median, but by 19 to 28 in copper, TiN and AuAl₂, and in an earlier test by 38 in VN."}, "notes": ["The spectrum is that of independent particles, without local fields or spin–orbit coupling. The free electrons' damping isn't calculated, but taken as 0.1 eV. The transitions between bands are smeared by 0.1 eV, and their lifetimes, which would smooth peaks and dips, are left out.", "A reflectance is a flat surface's at normal incidence, and the colour is that of its mirror reflection in daylight. They and ε are means over polarisations. The film is free-standing and has that mean ε, and the sunlight is AM1.5G. The sphere is far smaller than the wavelength, and a value for a range is a mean over photon energy.", "r²SCAN puts the filled d bands of Au too high, so any transitions from them begin too low, in a true metal by some tenths of an eV.", "The lowest plasmon is taken as the first energy at which ε₁ rises through zero with an ε₂ under 2, or under 5 if that zero is sharp. The strongest peak of energy loss can lie far higher. Over 8 eV ε₁ often grazes zero, so the plasmon can be many eV wide, and another zero could have counted. Its energy hasn't been tested against measurement."], "structure": {"cell": {"a": 6.848, "b": 4.411, "c": 6.745, "beta": 90.33}, "sites": [["Au", "2e", 0.2479, 0.25, 0.1158], ["In", "2e", 0.6254, 0.25, 0.3878], ["Ga", "2e", 0.1128, 0.25, 0.4796], ["Ga", "2e", 0.5315, 0.25, 0.8524], ["Ga", "2e", 0.9659, 0.25, 0.8488]], "relaxed_in": "r²SCAN", "starting_structure": "a calculated one from the Alexandria database"}, "values": {"unscreened_plasma_energy_of_free_electrons_eV": 6.48, "least_unscreened_plasma_energy_over_polarisations_eV": 5.58, "polarisation_of_plasmon_and_onset": "in the direction in which the crystal conducts best", "lowest_plasmon_eV": 12.79, "interband_onset_eV": null, "reflectance_percent": {"450 nm": 80, "550 nm": 81, "633 nm": 81, "650 nm": 81}, "permittivity_at_633_nm": {"ε1": -31, "ε2": 28}, "interband_ε2": {"0.5 eV": 153, "0.75 eV": 107, "1 eV": 81, "1.25 eV": 61, "1.5 eV": 44, "2 eV": 26, "3 eV": 9.3, "5 eV": 2.7}, "plasmonic_quality_−ε1/ε2_at_633_nm": 1.1, "colour_CIELAB": {"L*": 92, "a*": 0, "b*": 0, "C*": 0}, "sunlight_absorbed_by_an_opaque_piece_percent": 18, "daylight_through_a_10_nm_film_percent": 13, "width_of_hyperbolic_range_eV": 0.0, "absorption_of_a_small_sphere_in_water_um2_per_um3": {"400 to 700 nm": 6.9, "700 to 1350 nm": 1.7}, "mean_interband_ε2_from_800_to_2500_nm": 85}, "ground_state": {"method": "r²SCAN", "program": "dft", "energy_above_hull_meV_per_atom": 114, "magnetic_order": "none"}, "notes_on_the_results": {"notes": ["The free electrons' plasma energy is 6.48 eV (7.5 along b, 6.3 at 21° from a and 5.6 at 21° from c). The plasmon is given for light polarised in the direction in which the crystal conducts best. With the transitions between bands, the lowest plasmon lies at 12.79 eV, where that polarisation's ε₁ rises through zero and ε₂, with the free electrons' part, is 0.53.", "For light polarised in the direction in which the crystal conducts best, the ε₂ of the transitions between bands is already over 1 at 0.3 eV, the lowest energy that is looked at, so no onset is given. A clear window, in which it stays under 1 just above the plasmon, is looked for only where the plasmon lies under 5 eV.", "At 633 nm, depending on the polarisation, the reflectance runs from 77 to 84%, a contrast of 8 points by the unrounded values.", "The absorption of a small sphere of it in water has no strong, clear peak between 0.5 and 5 eV, but rises to 126 μm² per μm³ by 5 eV. The sphere's plasmon needs ε₁ near −3.5 and a small ε₂."]}, "run_times": {"this_property": ["r²SCAN single point with independent-particle optics (10 atoms, 300 k-points, 150-point k-mesh for the optics, 133 bands, k·p interpolation between the k-points): 40 s on 16 vCPUs (AMD EPYC)."]}}